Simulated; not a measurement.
{"formula": "C16H26O2S2", "space_group": "P-1", "property": "effective masses", "method": {"name": "r²SCAN+rVV10 without spin–orbit coupling or phonons, as the bare bands' conductivity masses, averaged over each edge's carriers at 300 K", "program": "The DFT code and BoltzTraP2 26.3.1"}, "notes": ["A carrier's mass is the harmonic mean over directions.", "The distance to the next band is the least at one k-point, among the states within 0.1 eV of the edge.", "A density-of-states mass gives the effective density of states at 300 K, and can lie under the conductivity mass where a band isn't parabolic.", "Coordinates of k are in the reciprocal axes of the conventional cell.", "The remaining notes are on the crystal's structure and ground state.", "In a crystal of molecules, the gap in r²SCAN+rVV10 was typically 35 to 45% narrower than by G₀W₀ in our tests."], "values": {"electron_mass_mₑ": 3.0, "electron_masses_by_direction_mₑ": {"at 6° from the normal to the ac plane": 1.9, "at 5° from a": 2.3, "at 4° from the normal to the ab plane": 45}, "electron_density_of_states_mass_mₑ": 3.3, "effective_density_of_conduction_states_at_300_K_per_cm3": 1.5e+20, "conduction_bottom_at": "zone-boundary point k = (0.5, 0, 0)", "distance_to_the_next_conduction_band_eV": 0.27, "hole_mass_mₑ": 14, "hole_masses_by_direction_mₑ": {"at 18° from the normal to the ac plane": 7.2, "at 17° from c": 20, "at 3° from the normal to the bc plane": 36}, "hole_density_of_states_mass_mₑ": 9.9, "effective_density_of_valence_states_at_300_K_per_cm3": 7.8e+20, "valence_top_at": "zone-boundary point k = (0.5, 0, −0.5)", "distance_to_the_next_valence_band_eV": 0.06}, "structure": {"cell": {"a": 5.767, "b": 6.419, "c": 10.821, "alpha": 82.47, "beta": 90.68, "gamma": 85.21}, "sites": [["C", "2i", 0.0271, 0.2799, 0.1501], ["C", "2i", 0.0173, 0.2991, 0.5701], ["C", "2i", 0.0337, 0.0851, 0.6443], ["C", "2i", 0.18, 0.5613, 0.4226], ["C", "2i", 0.197, 0.3626, 0.4922], ["C", "2i", 0.2189, 0.788, 0.843], ["C", "2i", 0.3299, 0.7666, 0.9732], ["C", "2i", 0.3668, 0.667, 0.7566], ["H", "2i", 0.0205, 0.4406, 0.1013], ["H", "2i", 0.1381, 0.9579, 0.3258], ["H", "2i", 0.1026, 0.2832, 0.2424], ["H", "2i", 0.1416, 0.1786, 0.0991], ["H", "2i", 0.1182, 0.9652, 0.5931], ["H", "2i", 0.2256, 0.8555, 0.0354], ["H", "2i", 0.2771, 0.6606, 0.6679], ["H", "2i", 0.3209, 0.611, 0.363], ["H", "2i", 0.3513, 0.2553, 0.4869], ["H", "2i", 0.3423, 0.6011, 1.0137], ["H", "2i", 0.4064, 0.504, 0.7999], ["H", "2i", 0.5047, 0.8198, 0.9711], ["H", "2i", 0.5301, 0.7381, 0.7383], ["O", "2i", 0.4519, 0.1202, 0.748], ["S", "2i", 0.2098, 0.0774, 0.7874]], "relaxed_in": "r²SCAN+rVV10", "starting_structure": "a measured one from the Crystallography Open Database"}, "ground_state": {"method": "r²SCAN+rVV10", "program": "dft", "energy_above_hull_meV_per_atom": 118, "magnetic_order": "none"}, "notes_on_the_results": {"notes": ["The remaining notes are on the crystal's structure and ground state.", "Its volume ends 8% smaller than in the measured structure from which it began. The calculation leaves out thermal and zero-point expansion."], "on_the_method": {"known_error": "We have no test on crystals of molecules or on bands as narrow as its electrons' and holes', whose masses depend strongly on the functional, and whose real carriers often hop as small polarons."}}, "run_times": {"this_property": ["r²SCAN+rVV10 single point with band energies, 4 runs (46 atoms, 24 k-points): from 13 s (bands at 74 k-points) to 20 s (bands at 320 k-points) on 16 vCPUs (AMD EPYC), summing to 60 s.", "BoltzTraP2, band interpolation and Boltzmann transport (46 atoms, 4 bands, 309 irreducible k-points): 4 s on 4 vCPUs (AMD EPYC).", "Together these used 16 vCPU-minutes."]}}